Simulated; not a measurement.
{"formula": "Ca5As3", "space_group": "P6_3/mcm", "property": "surface energy and work function", "of": {"face": "(0 0 0 1)", "termination": "half a plane of Ca, with Ca3As3 at 1.68 Å beneath it as cut"}, "method": {"name": "r²SCAN+rVV10 on a slab", "program": "dft", "known_error": "In our r²SCAN tests on four faces of Fe and Ni, work functions were 0.25 to 1.0 eV too low, and Fe's mean surface energy matched measurement; other magnets' are untested."}, "notes": ["The slab was started in the crystal's magnetic order, and no other was tried at the face.", "The surface stress is rough: in our test on one face of a metal, it went from 0.8 to 1.9 N/m with the mesh and the thickness.", "The cut leaves half of one plane on each side, and a face that ends in a whole plane can have very different values.", "The cut breaks 9.7 Ca–As (3.11 Å) bonds per nm², besides 9.7 Ca–As (3.55 Å) contacts, for the two new faces together.", "The slab is bare and stoichiometric. A learned potential (PET-OMat) chose its cut and starting positions, from which r²SCAN+rVV10 relaxed it. A reconstruction may have been missed, and no other thickness was tried."], "caution": "The crystal's structure or ground state is in some doubt; see the notes after the results.", "structure": {"cell": {"a": 8.458, "c": 6.722}, "sites": [["Ca", "4d", "1/3", "2/3", 0], ["Ca", "6g", 0.2538, 0, 0.25], ["As", "6g", 0.6106, 0, 0.25]], "relaxed_in": "r²SCAN+rVV10", "starting_structure": "a calculated one from the Materials Project", "slab": {"atoms": 32, "thickness_A": 13.4, "surface_cell": {"a": 8.46, "b": 8.46, "gamma": 120.0}}}, "values": {"surface_energy_J_per_m2": 0.75, "work_function_eV": 1.88, "tensile_surface_stress_averaged_over_directions_N_per_m": -0.1, "outer_atoms_move_out_from_slab_middle_A": {"Ca": -0.17}}, "ground_state": {"method": "r²SCAN+rVV10", "program": "dft", "energy_above_hull_meV_per_atom": 0, "magnetic_order": "ferromagnetic", "kind_of_order_is_decided_in_this_method": false}, "notes_on_the_results": {"notes": ["Another cut of this face gives 0.79 J/m², as the mean of its two sides.", "The remaining notes are on the crystal's structure and ground state.", "The magnetic order is undecided, since a rougher run with opposed spins, which are slight within the atomic spheres, ended near or below parallel spins and wasn't followed up. DFT often gives a metal weak moments that the real one lacks, so this one's may not be real."]}, "run_times": {"this_property": ["The learned potential PET-OMat, first guess at the structure, which DFT may not use (16 atoms): 14 s on 4 vCPUs (AMD EPYC).", "The learned potential PET-OMat, screening and relaxations of candidate slabs, 3 runs (at most 96 atoms): from 1.8 min (1 face) to 5.7 min (12 faces) on 16 vCPUs (AMD EPYC), summing to 9.7 min.", "r²SCAN+rVV10 relaxation in a fixed cell, 6 runs (spin-polarised, cell with vacuum): from 65 s (32 atoms, 25 k-points, 6 steps) to 12 min (48 atoms, 20 k-points, 6 steps) on 16 vCPUs, summing to 25 min.", "r²SCAN+rVV10 single point, 8 runs (spin-polarised): from 44 s (16 atoms, 490 k-points) to 3.6 min (48 atoms, 35 k-points, cell with vacuum) on 16 vCPUs, summing to 18 min.", "r²SCAN+rVV10 single point with band energies (32 atoms, 49 k-points, bands at 7 k-points, spin-polarised, cell with vacuum): 3.5 min on 16 vCPUs (Intel Xeon).", "Together these used 15 vCPU-hours.", "These runs were for 5 cuts of its faces together."]}}